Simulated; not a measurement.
{"material": "amorphous Hf₅₉Ti₃₁Si₁₀ oxide", "nominal_atomic_percent": {"Hf": 19.67, "O": 66.67, "Si": 3.33, "Ti": 10.33}, "how_its_cells_were_made": "The learned potential PET-MAD-S 1.6 cooled 6 melts of about 100 atoms (starting temperature 3900 to 4300 K) at 86 to 94 K/ps, with its pressure corrected to DFT's, to 45% of their starting temperature, and then to 300 K in a few ps. VASP, in r²SCAN+rVV10 without spin, then relaxed each glass's atoms and volume at 0 K. Springs kept the hot anions from pairing. So fast a quench leaves more disorder than a real glass has, and the composition may really crystallise or unmix.", "cell": "Number 4 of 6. One cell's values scatter about the glass's.", "atoms_in_the_cell": {"Hf": 20, "O": 66, "Si": 3, "Ti": 10}, "structure": {"method": "A learned potential's quench, last relaxed in r²SCAN+rVV10 by our DFT code.", "cubic_cell_side_angstrom": 10.723, "positions_angstrom": {"Hf": [[4.46, 3.71, 9.92], [9.95, 5.14, 1.38], [5.34, 5.9, 7.56], [2.93, 4.96, 1.75], [2.16, 7.2, 6.48], [2.09, 8.02, 2.6], [0.63, 4.7, 4.23], [9.45, 2.79, 7.08], [6.14, 7.44, 10.07], [7.74, 3.76, 9.9], [3.09, 2.58, 4.59], [6.45, 5.04, 2.05], [8.16, 5.0, 4.92], [5.74, 9.02, 2.01], [2.36, 6.86, 9.72], [7.79, 1.83, 2.27], [0.34, 10.28, 7.5], [8.72, 0.23, 9.57], [5.84, 0.67, 10.31], [3.44, 1.01, 1.77]], "O": [[10.05, 6.9, 8.57], [6.0, 7.09, 1.31], [0.93, 2.53, 4.12], [4.1, 4.32, 7.92], [5.53, 9.23, 10.69], [7.73, 0.86, 0.46], [8.82, 7.15, 6.07], [2.21, 4.18, 5.66], [0.94, 4.13, 2.1], [9.9, 8.44, 3.96], [3.61, 9.39, 2.41], [7.74, 3.25, 6.1], [4.2, 1.97, 0.2], [5.43, 0.36, 1.7], [4.11, 6.74, 6.14], [9.87, 3.96, 10.37], [10.2, 1.02, 6.6], [6.97, 10.53, 8.93], [8.16, 7.79, 9.92], [4.2, 10.11, 6.2], [6.68, 7.42, 7.95], [0.39, 6.07, 10.54], [4.56, 5.66, 3.28], [8.01, 5.33, 0.76], [4.8, 4.62, 0.98], [9.62, 0.58, 2.67], [0.5, 3.51, 7.93], [5.92, 1.31, 6.52], [7.05, 6.32, 3.66], [0.14, 0.36, 9.47], [9.95, 4.18, 5.61], [1.32, 1.13, 1.44], [0.39, 8.7, 6.25], [9.65, 9.66, 0.38], [1.05, 8.53, 10.27], [2.7, 4.82, 10.44], [3.39, 0.66, 3.92], [6.89, 3.18, 1.1], [5.32, 8.47, 4.06], [2.52, 8.44, 4.64], [2.23, 8.16, 8.1], [9.82, 7.34, 1.49], [7.29, 3.74, 3.58], [2.85, 7.03, 1.04], [4.34, 6.91, 9.2], [9.42, 3.04, 2.08], [4.92, 3.22, 4.72], [4.42, 0.6, 8.6], [6.96, 1.11, 3.92], [2.69, 2.51, 9.03], [9.26, 9.42, 8.14], [6.14, 2.56, 9.42], [0.52, 6.47, 5.39], [6.38, 5.54, 5.9], [6.22, 5.13, 9.39], [2.7, 0.0, 10.49], [8.82, 4.65, 8.22], [0.8, 9.39, 2.04], [3.25, 2.92, 2.54], [3.35, 1.94, 6.53], [2.12, 0.2, 7.87], [8.69, 2.12, 8.85], [1.8, 5.63, 7.98], [9.62, 5.41, 3.42], [1.9, 6.09, 3.26], [7.69, 9.31, 2.35]], "Si": [[4.48, 0.81, 6.95], [10.17, 7.71, 5.35], [2.86, 0.89, 9.11]], "Ti": [[10.49, 4.98, 8.95], [6.45, 2.36, 5.1], [10.0, 7.76, 10.47], [9.46, 9.32, 2.39], [5.43, 6.58, 4.51], [0.16, 2.03, 2.54], [3.87, 9.63, 4.5], [2.35, 3.74, 7.5], [8.52, 7.75, 7.95], [0.85, 10.25, 0.26]]}}, "density": {"method": "The volume that VASP's r²SCAN+rVV10 gave after the learned potential's quench.", "known_error": "It was 4% from the measured density (root mean square) in 45 oxide glasses and dense films.", "g_per_cm3": 6.99}, "thermal_conductivity": {"method": "Calculated by the harmonic theory of Allen and Feldman, in r²SCAN+rVV10 without spin, by our plane-wave PAW DFT code. That relaxed the cell's atoms again at its volume, to 0.003 eV/Å, and found its force constants by perturbation theory, at 500 eV and Γ. They were interpolated to 4×4×4 wavevectors, with the long-ranged forces of the Born charges. A mode's diffusivity sums its couplings to the others by the heat flux, and we gave that sum's delta function a Gaussian's standard deviation of 1.2 meV, which is four spacings of the lower half of the modes. The modes have Bose–Einstein statistics, and the structure is frozen at every temperature. Anharmonicity, the long free paths of sound waves, any electrons' heat and a film's interfaces are left out.", "known_error": "It usually reads low, and it failed its check on films. For about 55 bulk oxide glasses at room temperature, it gave a median 0.8 of the measured value, and 0.65 to 1.1 for eight in ten. About a quarter of those were measured as diffusivities, which we multiplied by our own heat capacities. For 19 oxide and nitride films the median was 0.8 too, but that range was 0.5 to 1.6, and it predicted the changes between one laboratory's films no better than assuming none. In–Zn and In–Ga–Zn oxides read 0.45 to 0.75, and no oxide of Hf or Zr could be checked. Other temperatures are nearly unchecked, and the cold values can be much lower still, as Si₃N₄'s was at 100 K.", "at_300_k_w_per_m_k": 0.806, "along_x_y_and_z_at_300_k_w_per_m_k": [0.856, 0.765, 0.796], "by_temperature_w_per_m_k": {"100 K": 0.368, "150 K": 0.524, "200 K": 0.647, "250 K": 0.738, "300 K": 0.806, "400 K": 0.891, "500 K": 0.94, "600 K": 0.97}}, "dielectric_response": {"method": "Perturbation theory in r²SCAN+rVV10 by our DFT code, on a shifted 2×2×2 mesh, with the ions' part from the harmonic modes at Γ. One soft mode can dominate that part in a cell.", "known_error": "These weren't themselves checked against measurements. In 356 oxide cells both constants were a median 2% above those of a method in VASP, whose static constant erred by about 25% against measured oxides. That one was 1.6 to 1.8 times too high for five of nine films with much La or Zr, and only 0.4 to 0.6 of the four highest measured constants, those of Nb₂O₅, SrTa₂O₆, LaLuO₃ and a bismuth borate.", "electronic_dielectric_constant": 4.3, "static_dielectric_constant": 17.9, "mean_born_charges_e": {"Hf": 5.04, "O": -2.4, "Si": 3.99, "Ti": 4.58}}, "run_times": ["r²SCAN+rVV10 relaxation, perturbation theory with a field and Allen–Feldman sums in our DFT code (99 atoms): 716 s on 16 vCPUs (AMD EPYC)."]}